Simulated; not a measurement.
{"formula": "Nb2Co2InSb", "space_group": "I-42d", "property": "dielectric response", "method": {"name": "r²SCAN perturbation theory, at 0 K", "program": "dft"}, "notes": ["In our tests on crystals that have gaps under 1.5 eV and no Pb or Bi, the electronic permittivity was up to 40% off.", "The indices and the reflectance, at normal incidence, hold well below the gap and above the vibrations, and the polarisability is by Clausius and Mossotti's relation. A single permittivity is a mean over directions, and the single index and the reflectance follow from the mean electronic permittivity. The principal indices are listed lowest first, and the birefringence is their spread.", "Tensors have x along a and y in the plane of a and b, and a Born tensor is that of the atom at its site's listed position, with a row for each direction of the field.", "The listed frequencies are harmonic, at Γ and transverse, with each degenerate set given once. Stability away from Γ wasn't calculated.", "The static permittivity is for a cell that keeps its shape, so it leaves out any part from a piezoelectric strain.", "The values leave out spin–orbit coupling.", "The remaining notes are on the crystal's structure and ground state.", "In an intermetallic compound, boride, carbide or silicide of a transition metal, the gap in r²SCAN can be too wide as well as too narrow."], "caution": "Some of these results are doubtful; see the notes after them.", "values": {"static_permittivity": 35.2, "electronic_permittivity": 22.7, "ionic_permittivity": 12.5, "refractive_index": 4.77, "principal_refractive_indices": [4.761, 4.772, 4.772], "birefringence": 0.011, "reflectance_below_the_gap": 0.427, "electronic_polarisability_Å3_per_formula_unit": 21.8, "static_permittivity_tensor": [[35.4, 0, 0], [0, 35.4, 0], [0, 0, 34.9]], "electronic_permittivity_tensor": [[22.8, 0, 0], [0, 22.8, 0], [0, 0, 22.7]], "born_charges_e": [{"site": "Nb", "mean": 4.28, "tensor": [[4.48, 0.32, 0], [0.43, 4.1, 0], [0, 0, 4.25]]}, {"site": "Co", "mean": -5.93, "tensor": [[-5.94, 0, 0], [0, -5.93, 0.07], [0, -0.26, -5.93]]}, {"site": "In", "mean": 1.12, "tensor": [[1.15, 0.06, 0], [-0.06, 1.15, 0], [0, 0, 1.05]]}, {"site": "Sb", "mean": 2.2, "tensor": [[2.14, -0.14, 0], [0.14, 2.14, 0], [0, 0, 2.31]]}], "infrared_active_frequencies_cm-1": [94, 97, 112, 152, 199, 207, 208, 213, 236, 247, 253, 254, 260, 271], "permittivity_that_each_adds": [0.02, 0.03, 0.11, 0.03, 0.0, 0.49, 0.24, 0.0, 0.95, 2.57, 0.01, 3.82, 4.25, 0.0], "other_optical_frequencies_cm-1": [104, 155, 189, 189, 241, 241, 245, 271, 284], "highest_polar_longitudinal_frequency_cm-1": 313}, "structure": {"cell": {"a": 5.924, "c": 11.856}, "sites": [["Nb", "8c", 0, 0, 0.2473], ["Co", "8d", 0.2622, 0.25, 0.125], ["In", "4a", 0, 0, 0], ["Sb", "4b", 0, 0, 0.5]], "relaxed_in": "r²SCAN", "starting_structure": "a calculated one from the Open Quantum Materials Database"}, "ground_state": {"method": "r²SCAN", "program": "dft", "energy_above_hull_meV_per_atom": 0, "magnetic_order": "none"}, "notes_on_the_results": {"notes": ["The k-mesh may be coarse for the vibrations. It wasn't refined further, since a small error in their forces would change the static permittivity by under 4%.", "The least direct gap is only 0.82 eV in r²SCAN, whose gaps are usually too narrow, so the electronic permittivity and the figures that grow with it may be too large. In our tests r²SCAN's ε∞ was 7% above measurement in GaAs, but 29% in Cu₂O, whose band edge has d states.", "Of the 12.5 that the ions add to the mean permittivity, 4.25 comes from the vibration at 260 cm⁻¹ (kinetic energy 51% Co, 26% Nb and 23% Sb), 3.82 from that at 254 cm⁻¹ (78% Co and 12% Nb) and 2.57 from that at 247 cm⁻¹ (46% Co, 28% Nb, 14% Sb and 12% In). The lowest vibration that adds 0.1 or more is at 112 cm⁻¹ (45% Sb, 36% Nb and 18% In), and adds 0.11. The polar vibrations' mean frequency, weighted by what each adds and taken over inverse squares, is 245 cm⁻¹.", "The lowest optical vibration's kinetic energy is 38% Sb, 32% Nb, 19% In and 11% Co, and the highest one's 100% Co."], "on_the_method": {"known_error": "In our tests against measurements, in r²SCAN, electronic permittivities over 5, in transition metals' compounds, were typically 16% too high (12 crystals), and static ones from 20 to 40 were 16% off (20, mostly measured at room temperature)."}}, "run_times": {"this_property": ["r²SCAN DFPT Γ-point phonons, permittivity and Born charges with their ground state (12 atoms, 147 k-points, further k-points of its own for the field's response): 68 s on 16 vCPUs (AMD EPYC)."]}}